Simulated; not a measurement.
{"formula": "Sr2Ag2Au4Al", "space_group": "I4/mmm", "property": "orbital make-up of the electronic states", "method": {"name": "r²SCAN, with Löwdin's projections of the states", "program": "our DFT code", "known_error": "In our tests on 61 crystals, our DFT code and VASP agreed within 0.05 eV on a centre and 1 point on a share nine times in ten, but another choice of orbitals often changes a share by 10 to 60% of itself, and typically moves a centre by 0.1 eV, or by 0.3 for an early metal's d and 0.7 for a metal's p."}, "notes": ["Our DFT code projects the states on free atoms' orbitals, made orthogonal by Löwdin's method, and our own script averages over energy, so counts and shares are approximate.", "A shell's centre is the mean energy of the middle 80% of its filled states, over all its element's atoms, and its marks are the means around their 10% and 90% points. Its count includes its share of the bonds, so a formally empty shell has one too.", "Energies are from the Fermi level, and states are counted down to −12 eV, or −17 for Al 3p. A shell may have gaps between its marks, so its centre is a mean and needn't be a level. Weight in a distant band can pull a mark far out, and the centre too.", "Densities of states are of both spins, and are converged to about 5%, except beside narrow peaks and in dips. Those at the Fermi level are averaged over about 0.1 eV, so beside a steep edge they take in its tail.", "The empty d shell of Sr is projected on for the shares, and not for the counts.", "The d shell of Sr is wide enough to take in part of the neighbours' states, so its weight at the Fermi level can be too high.", "These states are calculated without spin–orbit coupling, which would split Au 5d."], "caution": "Some of these results are doubtful; see the notes after them.", "structure": {"cell": {"a": 6.693, "c": 9.004}, "sites": [["Sr", "4d", 0, 0.5, 0.25], ["Ag", "4e", 0, 0, 0.2921], ["Au", "8h", 0.2707, 0.2707, 0], ["Al", "2a", 0, 0, 0]], "relaxed_in": "r²SCAN", "starting_structure": "a calculated one from the Alexandria database"}, "values": {"filled_shells": {"Ag 4d": {"electrons_per_atom": 9.9, "centre_eV": -5.06, "lower_mark_eV": -6.0, "upper_mark_eV": -3.8}, "Au 5d": {"electrons_per_atom": 9.8, "centre_eV": -4.68, "lower_mark_eV": -5.8, "upper_mark_eV": -3.6}, "Al 3p": {"electrons_per_atom": 2.7, "centre_eV": -3.25, "lower_mark_eV": -6.2, "upper_mark_eV": -0.8}}, "states_at_the_fermi_level_per_eV_per_atom": 0.31, "mean_states_per_eV_per_atom_in_ranges_from_the_fermi_level": {"−1.5 to 0 eV": 0.28, "−0.3 to 0 eV": 0.3, "0 to 0.3 eV": 0.35, "0 to 1.5 eV": 0.43}, "shares_at_the_fermi_level_percent": {"Sr 4d": 25, "Al 3p": 13, "Au 5d": 7, "Ag 4d": 2, "the rest": 52}, "states_at_the_fermi_level_per_eV_per_atom_of_its_element": {"Sr 4d": 0.35, "Ag 4d": 0.033, "Au 5d": 0.052, "Al 3p": 0.36}}, "ground_state": {"method": "r²SCAN", "program": "our DFT code", "energy_above_hull_meV_per_atom": 94, "magnetic_order": "none"}, "notes_on_the_results": {"notes": ["Within 1.5 eV of the Fermi level the density of states, per eV and atom and averaged over about 0.1 eV, is highest (0.53) at the upper end of that range. Within 1.5 eV of the Fermi level it is lowest (0.21) at −0.60 eV.", "The rest of the states lies in shells that aren't named, such as most elements' outer s, or in no orbital, as between the atoms. At the Fermi level it is so large that the named shells are a poor description. Most metals' empty p shells aren't projected on, so their neighbours' counts and shares take in part of that weight."]}, "run_times": {"this_property": ["Our DFT code, r²SCAN single point with density of states, 2 runs (9 atoms, 8×8×8 k-mesh, 14×14×14 k-mesh for the density of states): 36 to 39 s each on 16 vCPUs (Intel Xeon).", "Of these, the runs added for the analysis of the shells (methods run: r²SCAN) used 9.6 vCPU-minutes.", "Of these, the runs added for the analysis of the Fermi level (methods run: r²SCAN) used 10 vCPU-minutes.", "A calculation may also rest on runs that weren't added for it."]}}